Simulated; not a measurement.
{"formula": "CoP2", "space_group": "P2_1/c", "property": "relaxed structure and ground state", "method": {"name": "MS2", "program": "VASP 6.6.1", "in_general": "The crystal is relaxed with density functional theory in VASP, a plane-wave PAW code, using MS2, a meta-GGA functional, with spin. DFT starts from a learned potential's guess (PET-MAD or PET-OMat) where that lies near the starting structure, and from the starting structure too where the guess goes far. A few collinear magnetic orders are tried wherever a moment survives, and the relaxation keeps the starting symmetry unless such an order lowers it. All this is at 0 K, for perfectly ordered crystals, without zero-point energy, spin–orbit coupling, a Hubbard U or long-range dispersion forces. VASP gives the energies, forces and stresses, and our own optimiser moves the atoms and the cell, with the stress corrected for the finite cutoff. In our tests, runs on one structure settled in states up to 0.17 eV per atom apart, and volumes were up to 8% too small."}, "values": {"volume_Å3_per_atom": 12.91, "density_g_per_cm3": 5.18, "formation_energy_eV_per_atom": -0.508, "band_gap_eV": 0.49, "least_direct_gap_eV": 0.49, "magnetic_order": "none"}, "structure": {"cell": {"a": 5.522, "b": 5.541, "c": 5.587, "beta": 114.99}, "sites": [["Co", "4e", 0.2287, 0.0015, 0.2128], ["P", "4e", 0.1614, 0.1269, 0.8167], ["P", "4e", 0.3397, 0.6252, 0.1344]], "relaxed_in": "MS2", "starting_structure": "a measured one from the Crystallography Open Database", "before_relaxation": {"space_group": "P2_1/c", "cell": {"a": 5.551, "b": 5.549, "c": 5.614, "beta": 114.71}, "sites": [["Co", "4e", 0.2292, 0.0012, 0.2141], ["P", "4e", 0.1617, 0.1279, 0.818], ["P", "4e", 0.341, 0.6267, 0.1352]]}}, "measured": ["Measured at an unlisted temperature: a = 5.551 Å, b = 5.549 Å, c = 5.614 Å and β = 114.71° (Jeitschko et al., Journal of Solid State Chemistry 52, 320, 1984; COD 1536136). The relaxed volume is 1.4% smaller. In the measured cell, the relaxed fractional coordinates put every atom within 0.02 Å of its measured place."], "notes_on_the_results": {"notes": ["Relaxed CoP₂: space group P2_1/c, 12 atoms in the primitive cell, 12.91 Å³ per atom, 5.18 g/cm³", "Neighbours: Co has 6 P at 2.20 to 2.28 Å and 1 Co at 2.64 Å [CoP₆ octahedron, angles 79 to 106°]. P1 has 1 P at 2.19 Å and 3 Co (1 at 2.20 and 2 at 2.21 Å). P2 has 1 P at 2.19 Å and 3 Co (2 at 2.27 and 1 at 2.28 Å).", "Formation energy: −0.508 eV per atom, from ferromagnetic fcc Co (space group Fm-3m, not its usual form) and black P (space group Cmce; measured enthalpies usually start from red P or else from white P, which lies higher).", "Magnetism: no moments survive from a start with parallel spins.", "Band gap (MS2): 0.49 eV, direct, at the zone-boundary point k = (0.5, 0, 0). Here k is in the reciprocal axes of the conventional cell."]}, "run_times": {"this_calculation": ["The learned potential PET-OMat, first guess at the structure, which DFT may not use (12 atoms): 7 s on 4 vCPUs (Intel Xeon).", "VASP, MS2 single point (12 atoms, 36 k-points, spin-polarised, light settings): 6.3 min on 4 vCPUs (AMD EPYC).", "VASP, MS2 single point (12 atoms, 128 k-points): 3.5 min on 16 vCPUs (AMD EPYC).", "The learned potential PET-OMat, finite-difference Hessian to precondition DFT's relaxation (12 atoms): 12 s on 4 vCPUs (Intel Xeon).", "VASP, MS2 relaxation (12 atoms, 72 k-points, 4 steps): 5.4 min on 16 vCPUs (Intel Xeon).", "VASP, MS2 single point with band energies (12 atoms, 128 k-points, bands at 327 k-points): 18 min on 16 vCPUs (AMD EPYC).", "Together these used 7.5 vCPU-hours."]}}